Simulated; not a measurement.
{"formula": "ZrV2Ni4As4", "space_group": "Pm", "property": "altermagnetism and spin splitting", "method": {"name": "r²SCAN", "program": "dft", "known_error": "Its classing of a given order agreed with a second analysis for all 137 antiferromagnets in our tests, so it is as sure as the calculated order and structure."}, "notes": ["The remaining notes are on the crystal's structure and ground state.", "r²SCAN can give a metal moments that are too large, or that the real one lacks, and can choose the wrong order."], "structure": {"cell": {"a": 6.119, "b": 3.757, "c": 7.039, "beta": 90.28}, "sites": [["Zr", "1a", 0, 0, 0], ["V", "1b", 0.0625, 0.5, 0.3719], ["V", "1b", 0.5441, 0.5, 0.4982], ["Ni", "1a", 0.3717, 0, 0.2508], ["Ni", "1a", 0.8849, 0, 0.6256], ["Ni", "1b", 0.1558, 0.5, 0.7405], ["Ni", "1b", 0.6804, 0.5, 0.1257], ["As", "1a", 0.2741, 0, 0.5772], ["As", "1a", 0.7577, 0, 0.3184], ["As", "1b", 0.3083, 0.5, 0.0625], ["As", "1b", 0.7537, 0.5, 0.7968]], "relaxed_in": "r²SCAN", "starting_structure": "a calculated one from the Open Quantum Materials Database"}, "values": {"is_altermagnet": false, "largest_spin_moment_within_a_sphere_μB": 1.78}, "ground_state": {"method": "r²SCAN", "program": "dft", "energy_above_hull_meV_per_atom": 20, "magnetic_order": "antiferromagnetic"}, "notes_on_the_results": {"notes": ["In the calculated order, spins are opposed in all of the V1–V2 pairs at 3.07 Å and in all at 3.30 Å. An element's sites are numbered as they come in the structure. The real crystal's pattern can be another.", "It isn't an altermagnet, since a translation takes one spin's atoms to the other's, which makes the two spins' bands the same at every k-point. None of the orders that were searched is one."]}}